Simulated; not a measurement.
{"formula": "BiIrS", "space_group": "P2_13", "property": "point defect", "of": {"defect": "Br on S's site"}, "method": {"name": "r²SCAN supercell at one k-point, searched from several starting structures in PBEsol, corrected for its size, and set against HSE06's band edges", "program": "VASP 6.6.1, with our DFT code for the band edges and the permittivity, and pydefect 0.10.1 for the correction", "known_error": "Twenty donors' levels were 0.15 eV from measured ones on average, but the seven deeper than 0.1 eV were 0.4 off and the worst 1.4; formation energies were 0.5 eV off for Schottky and Frenkel pairs, nearly all in halides, and a like calculation of neutral oxygen vacancies was 0.8 eV off."}, "notes": ["Charges from +1 to −1 were calculated, in a supercell of 48 atoms whose images lie 10.7 Å apart. There, at one mean-value k-point, away from Γ, VASP relaxed eight defect structures with PBEsol, and then, with r²SCAN, the best at each charge that the defect held. A relaxation stops, often at its first step in the second functional, once it is predicted to gain under 4 meV more in the first or 8 meV in the second, and that gain is counted. One that runs out of steps may have up to 50 meV left. The size correction (after Kumagai and Oba) uses a static permittivity of 26.", "Br₂ is taken as no richer than at 1000 K and 1 bar, and all else is at 0 K.", "Only the nearest neighbours are listed, so longer bonds may be left out.", "The remaining notes are on the crystal's structure and ground state.", "Without spin–orbit coupling, the gap in r²SCAN of a compound of Pb, Bi or Po can be far wider than the real one, as it is in PbTe and Bi₂Te₃.", "With spin–orbit coupling a gap in r²SCAN is usually too narrow, so it needn't be nearer the real one than the gap without."], "caution": "Some of these results are doubtful; see the notes after them.", "values": {"host_band_gap_eV": 1.4, "stable_charges": [1, 0], "further_charges_may_be_stable": true, "transition_levels": [{"charges": "+1/0", "above_valence_band_eV": 1.39, "below_conduction_band_eV": 0.01, "kind": "shallow donor"}], "formation_energy_with_fermi_level_at_valence_band_top_eV": {"+1": 0.78, "0": 2.17}, "formation_energy_with_fermi_level_in_mid_gap_eV": 1.48, "growth_for_these_energies": {"favours_the_defect": "most", "chemical_potentials_from_elements_at_0_K_eV": {"Br": -1.09, "S": -0.94}, "in_equilibrium_with": ["elemental Ir", "solid BiBr₃ from the Materials Project", "solid Ir₃Bi₁₂Br₂ (structure by analogy)"]}}, "structure": {"cell": {"a": 6.185}, "sites": [["Bi", "4a", 0.3711, 0.3711, 0.3711], ["Ir", "4a", 0.0217, 0.0217, 0.0217], ["S", "4a", 0.6175, 0.6175, 0.6175]], "relaxed_in": "r²SCAN", "starting_structure": "a calculated one from the Materials Project"}, "ground_state": {"method": "r²SCAN", "program": "our DFT code", "energy_above_hull_meV_per_atom": 0, "magnetic_order": "none"}, "notes_on_the_results": {"notes": ["Aligned by the mean electrostatic potential, HSE06's valence-band top lies 0.31 eV below r²SCAN's, and its conduction-band bottom 0.14 eV above r²SCAN's, whose gap is 0.94 eV with the supercell's settings. These values leave out spin–orbit coupling, which narrows the ground state's gap by 0.18 eV. Unless it is said below, a deep level stays put while those edges move, so its depth changes by that edge's shift.", "The level (+1/0) is shallow: no deeper state of its electron was found by a search that began in PBEsol, and a hydrogen-like model with a calculated band mass of 0.54 free-electron masses binds it by roughly 0.011 eV.", "At a charge of +1, it has 3 Ir at 2.56 to 2.60 Å and 1 Bi at 2.85 Å, where S had 3 Ir at 2.46 Å and 1 Bi at 2.64 Å.", "This method can miss carriers that trap themselves on low-spin Co in its oxides, so it may miss one on Ir here, and a shallow level may in truth be deep. At a charge of −1 the extra electrons spread widely from each of the search's usual starting structures that settled in PBEsol, whose conduction band lies too low. So four distorted starting structures were relaxed again at a k-point where that band lies 0.07 eV higher. None gave a settled structure with those electrons localised in the gap. A DX centre isn't ruled out."]}, "run_times": {"this_property": ["Our DFT code, r²SCAN single point (12 atoms, 54 k-points): 10 s on 4 vCPUs (AMD EPYC).", "Our DFT code, HSE06 single point with band energies (12 atoms, 54 k-points, bands at 4 k-points): 89 s on 16 vCPUs (AMD EPYC).", "Our DFT code, r²SCAN single point with band energies (12 atoms, 5×5×5 k-mesh, bands at 4 k-points): 10 s on 4 vCPUs (AMD EPYC).", "Our DFT code, r²SCAN DFPT Γ-point phonons, permittivity and Born charges with their ground state (12 atoms, 5×5×5 k-mesh, further k-points of its own for the field's response): 46 s on 16 vCPUs (AMD EPYC).", "pydefect, finite-size charge corrections, 7 runs: 2 to 3 s each on 4 vCPUs (Intel Xeon), summing to 15 s.", "Its runs, timed or not, include those on the perfect crystal, and any on an element, but not those behind its hull of competing phases."]}}